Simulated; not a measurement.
{"formula": "Ca3Lu4O9", "space_group": "R3", "property": "lattice thermal conductivity", "of": {"temperature_K": 600}, "method": {"name": "the phonons' Boltzmann equation with three-phonon, four-phonon and isotope scattering, and wave-like tunnelling between branches, on forces from r²SCAN", "program": "The DFT code, phono3py 4.13 and FourPhonon 1.3, with our own scripts for the force constants", "known_error": "In our test of r²SCAN near 300 K on 7 crystals with such strongly damped phonons, it was typically a factor of 1.4 from the measured value, and mostly too low."}, "notes": ["The crystal is taken as perfectly ordered, and any mixing of its elements on one kind of site, as in a solid solution, would usually lower the conductivity, and greatly if their masses differ widely.", "The conductivity is a mean over directions, for the perfect lattice as it is at 0 K, whether or not that survives to this temperature.", "The force constants were fitted to the forces in 92 randomly displaced supercells, with Born charges found by perturbation theory with r²SCAN.", "The strongest bonds set the cubic forces' share, which says little of a loosely held atom.", "The carriers' medians are weighted by the heat that each mode carries, and that of the free path needn't be the product of the other two. These medians follow whichever modes still carry the heat, so more scattering can raise them.", "Branches are counted from the lowest at each wavevector.", "The phonons' mesh has 441 wavevectors, and a listed mode's share of the heat is that of all its equivalent wavevectors together. The modes nearest Γ also stand for the longer waves that the mesh misses, so their shares, and those of the lowest frequencies, depend on the mesh. The four-phonon rates are sampled at random, so the lifetime and share of a mode that is scattered mostly that way can be far off.", "Tunnelling between branches is in the conductivity, and is left out of the shares of the heat and of the medians.", "The grains' walls are taken to scatter every phonon. The values by axis within one grain have the bulk crystal's tunnelling.", "An element's sites are numbered in the order in which the structure lists them.", "Wavevectors q are in the reciprocal axes of the conventional cell.", "The remaining notes are on the crystal's structure and ground state.", "The gap in r²SCAN is typically 20 to 30% too narrow, by our tests."], "caution": "Some of these results are doubtful; see the notes after them.", "values": {"conductivity_W_per_m_K": 1.9, "conductivity_by_axis_W_per_m_K": {"a": 1.9, "b": 1.9, "c": 2.0}, "isotopically_pure_conductivity_W_per_m_K": 1.9, "conductivity_in_100_nm_grains_W_per_m_K": 1.6, "conductivity_by_axis_within_one_100_nm_grain_W_per_m_K": {"a": 1.7, "b": 1.7, "c": 1.6}, "frequency_below_which_heat_is_carried_in_100_nm_grains_cm-1": {"50%": 54, "90%": 130}, "percent_of_heat_by_the_lowest_three_branches_in_100_nm_grains": 80, "lattice_thermal_diffusivity_mm2_per_s": 0.71, "isochoric_heat_capacity_MJ_per_m3_K": 2.73, "heat_carriers": {"median_free_path_nm": 22, "median_speed_km_per_s": 2.8, "median_lifetime_ps": 5.4, "percent_of_heat_capacity_that_carries_half_the_heat": 0.34}, "frequency_below_which_heat_is_carried_cm-1": {"50%": 52, "90%": 104}, "percent_of_heat_by_frequency_cm-1": {"0 to 50": 49, "50 to 75": 35, "75 to 100": 6, "100 to 125": 3, "125 to 150": 1, "150 to 175": 1, "175 to 200": 1, "200 to 225": 1, "over 225": 4}, "percent_of_heat_by_branch": {"1": 21, "2": 35, "3": 29, "4": 2, "5": 2, "6": 2, "7 to 48": 9}, "modes_that_carry_the_most_heat": [{"branch": 3, "at": "q = (0, 0, 1/3)", "equivalent_wavevectors": 2, "frequency_cm-1": 28, "speed_km_per_s": 6.2, "lifetime_ps": 45, "percent_of_heat": 9.2}, {"branch": 2, "at": "q = (1/7, 0, 0)", "equivalent_wavevectors": 6, "frequency_cm-1": 28, "speed_km_per_s": 2.8, "lifetime_ps": 19, "percent_of_heat": 6.1}, {"branch": 3, "at": "q = (1/7, 0, 0)", "equivalent_wavevectors": 6, "frequency_cm-1": 53, "speed_km_per_s": 5.0, "lifetime_ps": 5.9, "percent_of_heat": 6.1}, {"branch": 2, "at": "q = (0, 1/7, 1/3)", "equivalent_wavevectors": 6, "frequency_cm-1": 32, "speed_km_per_s": 3.6, "lifetime_ps": 10, "percent_of_heat": 4.7}, {"branch": 3, "at": "q = (0, 1/7, 1/3)", "equivalent_wavevectors": 6, "frequency_cm-1": 55, "speed_km_per_s": 4.9, "lifetime_ps": 4.8, "percent_of_heat": 3.9}, {"branch": 3, "at": "q = (1/7, 0, 1/3)", "equivalent_wavevectors": 6, "frequency_cm-1": 56, "speed_km_per_s": 4.9, "lifetime_ps": 4.7, "percent_of_heat": 3.9}, {"branch": 1, "at": "q = (0, 1/7, 1/3)", "equivalent_wavevectors": 6, "frequency_cm-1": 30, "speed_km_per_s": 2.8, "lifetime_ps": 15, "percent_of_heat": 3.9}, {"branch": 2, "at": "q = (1/7, 0, 1/3)", "equivalent_wavevectors": 6, "frequency_cm-1": 32, "speed_km_per_s": 3.5, "lifetime_ps": 8.8, "percent_of_heat": 3.8}], "heat_capacity_weighted_anharmonic_linewidth_percent_of_frequency": 7.5, "cubic_forces_at_classical_thermal_displacements_percent_of_harmonic": 22, "four_phonon_percent_of_heat_carrying_phonons_scattering": 19, "tunnelling_percent_of_conductivity": 34}, "structure": {"cell": {"a": 5.705, "c": 24.493}, "sites": [["Ca", "3a", 0, 0, 0], ["Ca", "3a", 0, 0, 0.1749], ["Ca", "3a", 0, 0, 0.5614], ["Lu", "3a", 0, 0, 0.3054], ["Lu", "3a", 0, 0, 0.4308], ["Lu", "3a", 0, 0, 0.7431], ["Lu", "3a", 0, 0, 0.8702], ["O", "9b", 0.0246, 0.7167, 0.3701], ["O", "9b", 0.0585, 0.3444, 0.4793], ["O", "9b", 0.0575, 0.7159, 0.919]], "relaxed_in": "r²SCAN", "starting_structure": "a guess, made by putting other elements into another crystal's structure, and relaxing or resizing it with learned potentials"}, "ground_state": {"method": "r²SCAN", "program": "dft", "energy_above_hull_meV_per_atom": 96, "magnetic_order": "none"}, "notes_on_the_results": {"notes": ["The conductivity would be 17% higher without four-phonon scattering, and unchanged in the relaxation-time approximation.", "Our own correction for the longest sound waves, which phono3py's mesh samples poorly, gives 10% of the conductivity.", "Tunnelling isn't calculated again for the mean values without four-phonon scattering, with one isotope of each element and in grains, but is held at 0.66 W/(m K).", "By the fitted force constants, the lowest optical mode at Γ is 83 cm⁻¹, moving the atoms mostly perpendicular to c, with 73% of its kinetic energy on Lu (26% on Lu4 and 25% on Lu3), 16% on O (12% on O3) and 11% on Ca; and the lowest mode of the waves that double the cell, at q = (0, 0, 3/2), is 37 cm⁻¹, moving the atoms mostly perpendicular to c, with 67% of its kinetic energy on Lu (31% on Lu4 and 22% on Lu2), 20% on O (10% on O3) and 13% on Ca. Under 40 cm⁻¹ the fit can be off by tens of cm⁻¹, and can hide a weak instability.", "At 600 K its phonons are strongly damped. Heat then also shifts their frequencies, which is left out, and can change the value by a third or more.", "A separate calculation of its harmonic spectrum, by frozen waves, found no imaginary mode at its own wavevectors."]}, "run_times": {"this_property": ["Drawing of randomly displaced supercells: 2 s on 4 vCPUs (AMD EPYC).", "r²SCAN single point, 80 runs: from 11 s (80 atoms, 4 k-points) to 32 s (80 atoms, 6 k-points) on 16 vCPUs (AMD EPYC), summing to 26 min.", "r²SCAN single point, 16 runs: from 28 s (48 atoms, 6 k-points) to 44 s (48 atoms, 2×2×2 k-mesh) on 4 vCPUs (AMD EPYC), summing to 9.5 min.", "r²SCAN DFPT permittivity and Born charges with their ground state (16 atoms, 49 k-points, further k-points of its own for the field's response): 19 s on 16 vCPUs (AMD EPYC).", "phono3py and FourPhonon, phonon Boltzmann transport with three-phonon scattering and randomly sampled four-phonon processes, after a fit of force constants to given forces (16 atoms, 441 three-phonon q-points): 5.4 min on 16 vCPUs (AMD EPYC).", "Together these used 9.1 vCPU-hours."]}}